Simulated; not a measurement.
{"material": "amorphous Hf₃₀Al₂₉Ti₂₂Nb₁₉ oxide", "family": "amorphous high-κ oxides", "design": {"base": "Al", "second": "Hf", "second_percent": 30, "third": "Ti", "third_percent": 22, "fourth": "Nb", "fourth_percent": 19, "nitrogen": 0}, "nominal_atomic_percent": {"Al": 9.83, "Hf": 10.17, "Nb": 6.44, "O": 66.1, "Ti": 7.46}, "method": "One cell of this glass, which learned potentials quenched from the melt and DFT then relaxed. One cell's values scatter about the glass's. Springs kept the hot anions from pairing. So fast a quench leaves more disorder than a real glass has, and the composition may really crystallise or unmix. VASP then calculated the cells in r²SCAN+rVV10 at one k-point, without spin. A cell counts as relaxed if no force is over 0.15 eV/Å. A learned potential proposes how the ions follow a strain or a field, and directions in which it slides are pinned. That can leave one cell's modulus a fifth too high. The moduli are Voigt's averages, an upper bound. Neighbours are counted within 1.32 times the cation's usual distance to its three nearest anions, and their means are over the cations. The mean bond length averages each kind of bond's median. The formation energy is from the elements' crystals and molecules, whose runs had their own cutoff and k-meshes, with no correction. The electrons' responses are plain r²SCAN's. The spectrum is of independent electrons on a finer mesh, with the empty bands raised by HSE06's shift. Tauc's line is fitted where α is 30,000 to 200,000 per cm, and no gap is given where it ends well below the cells' lowest transitions. The index is at 633 nm, from ε∞ in a finite field, with that spectrum's dispersion.", "check_against_measurements": {"summary": "Against measurements on dense films and bulk glasses of oxides and oxynitrides, this method's mean error, and its root-mean-square error in a change, were: density 1% low and 5% (45 cases); Young's modulus 18% low and 21% (29 cases); index 1% high and 3% (34 cases); dielectric constant κ 3% low and 37% (76 cases); Tauc gap 13% low and 23% (31 cases, and 1 with no value). Over amorphous materials of all sorts, they were 1% high and 2% for 50 bond lengths, and 1% high and 13% for 53 coordination numbers. No formation energy or thermal conductivity was compared.", "properties": {"density": {"bar": "met", "least_change_taken_as_resolved": "12%"}, "Young's modulus": {"bar": "missed, with an error in a change of 21% (23% among films), against a bar of 11% and 64% for predicting no change", "least_change_taken_as_resolved": "26%"}, "refractive index": {"bar": "missed, with an error in a change of 4.1% among films, against a bar of 3.5% and 19% for predicting no change", "least_change_taken_as_resolved": "7%"}, "dielectric constant κ": {"bar": "missed, with an error in a change of 37% (45% among films), against a bar of 15% and 90% for predicting no change", "least_change_taken_as_resolved": "57%"}, "Tauc gap": {"bar": "missed, with an error in a change of 23%, against a bar of 9% and 39% for predicting no change", "least_change_taken_as_resolved": "26%"}, "mean bond length": {"bar": "missed, with an error in a change of 2.7% among films, against a bar of 2% and 22% for predicting no change", "least_change_taken_as_resolved": "4%"}, "mean coordination number": {"bar": "missed, with an error in a change of 13% (15% among films), against a bar of 10% and 69% for predicting no change", "least_change_taken_as_resolved": "17%"}}}, "atoms_in_the_cell": {"Al": 10, "Hf": 10, "Nb": 6, "O": 66, "Ti": 8}, "density_g_per_cm3": 5.745, "youngs_modulus_gpa": 113.128, "mean_coordination": 5.676, "mean_bond_length_angstrom": 1.98, "formation_energy_ev_per_atom": -3.322, "static_dielectric_constant": 18.152, "refractive_index": 2.096, "tauc_gap_ev": 4.321, "bulk_modulus_gpa": 105.602, "shear_modulus_gpa": 42.804, "electronic_dielectric_constant": 4.219, "hse06_gap_between_levels_at_gamma_ev": 4.227, "failures": [], "structure_from_the_learned_potential": {"cubic_cell_side_angstrom": 10.542, "positions_angstrom": {"Al": [[4.386, 9.59, 9.853], [3.153, 1.276, 9.133], [5.26, 3.956, 0.949], [8.145, 3.473, 0.752], [6.337, 1.465, 9.786], [1.43, 5.188, 0.746], [7.08, 9.545, 0.744], [1.93, 8.874, 7.913], [9.6, 7.446, 7.384], [0.115, 2.353, 9.914]], "Hf": [[6.939, 2.323, 6.379], [1.503, 4.494, 4.226], [8.796, 5.579, 4.78], [1.755, 5.21, 7.593], [8.66, 4.725, 8.566], [9.358, 10.11, 5.244], [1.387, 8.135, 0.452], [9.377, 10.289, 8.896], [1.219, 7.612, 5.072], [6.458, 7.276, 8.614]], "Nb": [[1.568, 0.723, 4.118], [6.345, 0.595, 3.723], [2.142, 2.538, 1.551], [8.845, 6.933, 0.639], [5.398, 4.292, 4.253], [4.104, 8.72, 2.383]], "O": [[7.109, 0.36, 2.073], [4.912, 5.934, 4.962], [2.762, 8.343, 6.404], [5.686, 4.675, 2.48], [8.379, 8.783, 1.82], [10.522, 1.404, 8.313], [7.603, 0.152, 10.02], [7.31, 6.898, 4.836], [5.683, 2.275, 3.7], [8.972, 3.029, 9.827], [2.723, 6.62, 0.912], [8.147, 5.193, 0.282], [6.589, 2.132, 8.234], [2.935, 1.04, 5.302], [3.731, 5.896, 7.734], [2.43, 5.928, 5.46], [7.313, 7.856, 10.39], [1.985, 7.654, 9.165], [2.786, 8.046, 3.513], [3.458, 3.673, 4.384], [10.114, 0.769, 0.204], [3.858, 2.943, 1.229], [9.713, 8.116, 5.563], [4.657, 0.921, 9.958], [6.525, 2.835, 0.435], [5.383, 9.365, 0.811], [8.385, 0.134, 6.986], [2.413, 0.799, 2.434], [0.981, 2.529, 3.365], [9.901, 0.506, 3.238], [2.915, 10.112, 8.705], [0.227, 3.999, 8.241], [5.166, 3.272, 6.144], [3.207, 2.417, 7.845], [0.598, 3.544, 0.663], [3.058, 9.225, 0.756], [10.015, 3.826, 4.812], [0.188, 6.459, 0.933], [9.396, 6.546, 9.101], [7.571, 9.472, 4.412], [0.665, 9.195, 2.058], [8.752, 3.104, 2.336], [8.428, 6.452, 2.576], [5.607, 7.615, 2.721], [7.254, 4.143, 4.918], [5.965, 0.513, 5.87], [8.725, 3.141, 7.035], [0.732, 6.787, 7.027], [8.023, 8.379, 7.79], [0.253, 6.119, 4.075], [4.631, 7.792, 9.403], [6.828, 5.411, 8.318], [2.066, 4.506, 2.281], [4.727, 10.114, 3.461], [5.605, 7.895, 6.723], [2.137, 5.029, 9.607], [0.148, 9.187, 7.785], [8.081, 1.488, 4.684], [9.927, 8.808, 10.394], [4.911, 5.225, 10.369], [0.087, 1.334, 5.519], [1.915, 1.802, 10.271], [8.991, 5.793, 6.716], [0.911, 9.636, 4.735], [5.804, 9.763, 8.424], [1.652, 3.58, 6.199]], "Ti": [[3.615, 6.279, 9.816], [3.442, 2.643, 6.092], [9.457, 2.371, 3.748], [4.069, 6.93, 6.254], [7.305, 7.797, 3.369], [6.592, 9.617, 6.903], [9.818, 10.084, 1.565], [10.444, 2.659, 6.904]]}}, "structure_relaxed_by_dft": {"cubic_cell_side_angstrom": 10.54, "positions_angstrom": {"Al": [[4.369, 9.585, 9.864], [3.15, 1.275, 9.129], [5.27, 3.967, 0.943], [8.152, 3.47, 0.753], [6.335, 1.463, 9.79], [1.424, 5.199, 0.756], [7.079, 9.536, 0.749], [1.911, 8.873, 7.907], [9.592, 7.44, 7.382], [0.12, 2.371, 9.898]], "Hf": [[6.96, 2.308, 6.384], [1.518, 4.484, 4.232], [8.817, 5.597, 4.778], [1.754, 5.211, 7.594], [8.659, 4.724, 8.556], [9.362, 10.106, 5.267], [1.372, 8.144, 0.467], [9.37, 10.302, 8.893], [1.208, 7.61, 5.067], [6.439, 7.266, 8.609]], "Nb": [[1.555, 0.688, 4.069], [6.351, 0.582, 3.72], [2.151, 2.551, 1.544], [8.835, 6.933, 0.626], [5.419, 4.294, 4.26], [4.106, 8.709, 2.37]], "O": [[7.139, 0.352, 2.072], [4.909, 5.932, 4.969], [2.745, 8.339, 6.406], [5.695, 4.669, 2.481], [8.381, 8.763, 1.801], [10.526, 1.407, 8.308], [7.6, 0.144, 10.015], [7.295, 6.88, 4.837], [5.705, 2.267, 3.709], [8.972, 3.029, 9.82], [2.72, 6.627, 0.925], [8.137, 5.191, 0.292], [6.593, 2.135, 8.24], [2.901, 1.05, 5.272], [3.722, 5.915, 7.739], [2.432, 5.926, 5.458], [7.295, 7.853, 10.377], [1.966, 7.673, 9.176], [2.772, 8.058, 3.512], [3.471, 3.673, 4.389], [10.107, 0.791, 0.214], [3.864, 2.956, 1.209], [9.689, 8.081, 5.549], [4.654, 0.917, 9.958], [6.529, 2.832, 0.439], [5.381, 9.362, 0.819], [8.368, 0.148, 6.997], [2.42, 0.793, 2.4], [0.988, 2.514, 3.369], [9.919, 0.513, 3.25], [2.903, 10.113, 8.7], [0.235, 3.993, 8.249], [5.177, 3.247, 6.131], [3.209, 2.418, 7.841], [0.598, 3.554, 0.66], [3.052, 9.233, 0.754], [10.021, 3.83, 4.821], [0.183, 6.469, 0.936], [9.389, 6.556, 9.111], [7.595, 9.466, 4.4], [0.656, 9.212, 2.072], [8.758, 3.103, 2.337], [8.444, 6.454, 2.592], [5.611, 7.599, 2.708], [7.274, 4.141, 4.922], [5.978, 0.499, 5.863], [8.738, 3.135, 7.034], [0.733, 6.789, 7.031], [8.009, 8.359, 7.778], [0.263, 6.108, 4.069], [4.62, 7.799, 9.408], [6.827, 5.402, 8.298], [2.062, 4.503, 2.279], [4.739, 10.107, 3.444], [5.594, 7.896, 6.731], [2.128, 5.048, 9.614], [0.126, 9.194, 7.758], [8.095, 1.469, 4.693], [9.927, 8.829, 10.388], [4.916, 5.231, 10.355], [0.08, 1.334, 5.517], [1.907, 1.811, 10.259], [9.005, 5.78, 6.725], [0.878, 9.625, 4.759], [5.795, 9.754, 8.437], [1.655, 3.581, 6.2]], "Ti": [[3.607, 6.286, 9.826], [3.451, 2.63, 6.086], [9.456, 2.379, 3.764], [4.056, 6.932, 6.246], [7.303, 7.789, 3.374], [6.58, 9.606, 6.918], [9.799, 10.101, 1.569], [10.459, 2.658, 6.891]]}}, "run_times": ["melt and quench on the learned potential PET-MAD-S 1.6 (with VASP's single points, to correct its pressure), 6 runs (97 to 100 atoms): 6,225 to 8,397 s each on 4 vCPUs (AMD EPYC).", "r²SCAN+rVV10 relaxation in VASP, 6 runs (97 to 100 atoms): 377 to 2,276 s each on 16 vCPUs (AMD EPYC, Intel Xeon).", "r²SCAN response to a field in VASP, 4 runs (97 to 100 atoms): 2,141 to 3,053 s each on 16 vCPUs (AMD EPYC).", "r²SCAN+rVV10 force constants in VASP, 4 runs (97 to 100 atoms): 522 to 915 s each on 16 vCPUs (AMD EPYC).", "r²SCAN+rVV10 elastic constants in VASP, 6 runs (97 to 100 atoms): 902 to 2,599 s each on 16 vCPUs (AMD EPYC).", "HSE06 levels in VASP, 4 runs (97 to 100 atoms): 197 to 419 s each on 16 vCPUs (AMD EPYC, Intel Xeon).", "r²SCAN optical spectrum in VASP, 4 runs (97 to 100 atoms): 750 to 1,183 s each on 16 vCPUs (AMD EPYC)."]}